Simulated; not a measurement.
{"formula": "Ca2Co2O5", "space_group": "Ima2", "property": "magnetic ground state among collinear orders", "method": {"name": "r²SCAN+U (U = 2.3 eV on Co)", "program": "dft", "known_error": "On oxides and halides with a U in our tests, it told rightly whether a magnet has a net moment or is an antiferromagnet in 158 of 184, missed measured ordered moments by 0.3 μB on average, and gave an order to 10 of 11 that really have none. Its competing phases and elements may have used any of our builds. Put on one zero, their energies agreed within 0.13 meV per atom in nine of ten, but about one magnetic run in fifty ended in another state."}, "notes": ["The moments are spins alone, and a site's is that within a sphere whose radius is about 0.4 of its atom's shortest bond.", "A label such as Co1 counts that element's sites, in the structure's order."], "caution": "Some of these results are doubtful; see the notes after them.", "values": {"magnetic_order": "ferrimagnetic", "kind_of_order_is_decided_in_this_method": true, "net_moment_μB_per_formula_unit": 2.0, "magnetisation_T": 0.22, "site_moments_μB": {"Co1": -1.92, "Co2": 2.77, "O1": 0.29, "O2": 0.07, "O3": 0.24}, "spin_polarisation_at_fermi_level_percent": -79, "whole_band_gap_of_the_insulating_spin_eV": 2.44, "list_of_orders": [{"order": "the ground state's order (spins opposed in none of the Co2–Co2 pairs at 3.35 Å, all of the Co1–Co2 pairs at 3.74 Å and none of the Co1–Co1 pairs at 3.80 Å)", "energy_meV_per_magnetic_atom": -36}, {"order": "spins opposed in all of the Co2–Co2 pairs at 3.35 Å, half of the Co1–Co2 pairs at 3.74 Å and none of the Co1–Co1 pairs at 3.80 Å", "energy_meV_per_magnetic_atom": -24}, {"order": "spins opposed in none of the Co2–Co2 pairs at 3.35 Å, half of the Co1–Co2 pairs at 3.74 Å and none of the Co1–Co1 pairs at 3.80 Å", "energy_meV_per_magnetic_atom": -7.0}, {"order": "parallel spins", "energy_meV_per_magnetic_atom": 0}, {"order": "spins opposed in all of the Co2–Co2 pairs at 3.35 Å, all of the Co1–Co2 pairs at 3.74 Å and all of the Co1–Co1 pairs at 3.80 Å", "energy_meV_per_magnetic_atom": 46}]}, "structure": {"cell": {"a": 14.94, "b": 5.47, "c": 5.232}, "sites": [["Ca", "8c", 0.108, 0.0209, 0], ["Co", "4a", 0, 0, 0.4924], ["Co", "4b", 0.25, 0.5588, 0.0382], ["O", "4b", 0.25, 0.6116, 0.4071], ["O", "8c", 0.0135, 0.7474, 0.2446], ["O", "8c", 0.1398, 0.0617, 0.4749]], "relaxed_in": "r²SCAN+U (U = 2.3 eV on Co)", "starting_structure": "a calculated one from the Alexandria database"}, "ground_state": {"method": "r²SCAN+U", "program": "dft", "energy_above_hull_meV_per_atom": 71}, "notes_on_the_results": {"notes": ["By their coarse meshes of k-points, the list's energies can be several meV off.", "The polarisation is averaged over about 0.1 eV, and is negative since it favours the minority spin.", "Spins are parallel out to 3.35 Å, and opposed in all of the Co1–Co2 pairs at 3.76 Å and in none of the Co1–Co1 pairs at 3.78 Å. The pairs that O bridges at over 140° are Co–O–Co at 3.76 Å (146°), all opposed; and Co–O–Co at 3.78 Å (168°), all parallel.", "This is the lowest state found from 12 collinear starts. The list's distances and energies, per Co, are from rougher runs with fewer k-points, on the structure relaxed from parallel spins. With the two compared states relaxed and with the full k-points, this state lies 37 meV per Co below parallel spins. The list leaves out further states, from +10.1 up.", "The electrons with a U may settle in several states, and this is the lowest that a search found in this cell.", "It is a half-metal, with its gap in the majority spin. The polarisation's average reaches an edge of that gap, so the polarisation isn't a half-metal's 100% in the other spin, and the crystal may only be near one.", "The crystal comes out as a metal with its U, which suits insulators: a U favours moments, and an order of charges or orbitals that would open a gap can be missed."]}}